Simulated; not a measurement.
{"formula": "C10H10Cl6OZr", "space_group": "P-1", "property": "Bader charges", "method": {"name": "r²SCAN+rVV10, with Bader's analysis of the density", "program": "our DFT code", "known_error": "In our tests on over 100 crystals, our DFT code's and VASP's mean charges of an element differed by 0.01 e in the median, and by about 0.3 e at most, in perchlorates, where our DFT code's match a calculation with all the electrons."}, "notes": ["Sites are numbered by element in the order of the structure's list, and are given only where an element's atoms differ by 0.05 e or more.", "A Bader charge is not an oxidation state: in a salt it's usually smaller, and in an alloy it also counts how the atoms share the space.", "Our own script averages the atoms' charges, and gives any maximum of the density on a bond between two like atoms of a non-metal or metalloid to those atoms.", "The remaining notes are on the crystal's structure and ground state.", "In a crystal of molecules, the gap in r²SCAN+rVV10 was typically 35 to 45% narrower than by G₀W₀ in our tests."], "values": {"mean_charges_e": {"Zr": 2.49, "H": 0.09, "C": 0.09, "O": -1.28, "Cl": -0.51}, "charges_of_unlike_sites_e": {"H1": 0.08, "H2": 0.09, "H3": 0.08, "H4": 0.09, "H5": 0.1, "H6": 0.07, "H7": 0.08, "H8": 0.07, "H9": 0.13, "H10": 0.15, "C1": -0.02, "C2": -0.02, "C3": 0.86, "C4": -0.02, "C5": -0.03, "C6": -0.03, "C7": -0.03, "C8": 0.0, "C9": 0.01, "C10": 0.22, "Cl1": -0.7, "Cl2": -0.62, "Cl3": -0.64, "Cl4": -0.25, "Cl5": -0.63, "Cl6": -0.25}, "mean_basin_volumes_Å3": {"Zr": 11.6, "H": 6.3, "C": 10.0, "O": 15.4, "Cl": 31.8}}, "structure": {"cell": {"a": 9.188, "b": 9.608, "c": 9.963, "alpha": 65.28, "beta": 74.63, "gamma": 85.19}, "sites": [["Zr", "2i", 0.1698, 0.1587, 0.4218], ["H", "2i", 0.0422, 0.1658, 0.8322], ["H", "2i", 0.105, 0.1791, 0.0557], ["H", "2i", 0.1819, 0.7053, 0.2509], ["H", "2i", 0.1646, 0.4686, 0.7366], ["H", "2i", 0.2701, 0.6375, 0.6145], ["H", "2i", 0.3147, 0.4184, 0.9132], ["H", "2i", 0.352, 0.5684, 0.1143], ["H", "2i", 0.4174, 0.5907, 0.7921], ["H", "2i", 0.3957, 0.9176, 0.1987], ["H", "2i", 0.4946, 0.9087, 0.3365], ["C", "2i", 0.0061, 0.2328, 0.018], ["C", "2i", 0.0294, 0.774, 0.1054], ["C", "2i", 0.0803, 0.6641, 0.7763], ["C", "2i", 0.0899, 0.6867, 0.9068], ["C", "2i", 0.1574, 0.7009, 0.1522], ["C", "2i", 0.2086, 0.5726, 0.7334], ["C", "2i", 0.2196, 0.6153, 0.9513], ["C", "2i", 0.2535, 0.6224, 0.0761], ["C", "2i", 0.3029, 0.541, 0.8486], ["C", "2i", 0.4896, 0.8709, 0.2492], ["O", "2i", 0.0215, 0.2875, 0.2932], ["Cl", "2i", 0.0815, 0.9386, 0.3635], ["Cl", "2i", 0.204, 0.3537, 0.4982], ["Cl", "2i", 0.302, 0.964, 0.5859], ["Cl", "2i", 0.3418, 0.0629, 0.8989], ["Cl", "2i", 0.3722, 0.2257, 0.1959], ["Cl", "2i", 0.4675, 0.6677, 0.3356]], "relaxed_in": "r²SCAN+rVV10", "starting_structure": "a measured one from the Crystallography Open Database"}, "ground_state": {"method": "r²SCAN+rVV10", "program": "our DFT code", "energy_above_hull_meV_per_atom": 117, "magnetic_order": "none"}, "run_times": {"this_property": ["Our DFT code, r²SCAN+rVV10 single point with Bader charges (56 atoms, 60 k-points): 50 s on 16 vCPUs (Intel Xeon)."]}}